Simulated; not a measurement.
{"formula": "TbDyCl3", "space_group": "C2/m", "property": "band gap", "method": {"name": "HSE06, without phonons or spin–orbit coupling", "program": "our DFT code", "known_error": "In our tests on six semiconductors with 4f electrons in the core, HSE06's gap was narrower than the measured one, mostly an edge of absorption, by 0.35 eV on average and by up to 0.6."}, "notes": ["HSE06's band edges were sought on its k-mesh, at points where the ground state's bands lie at or near their edges, and where its own levels pointed to a narrower gap. So a place that symmetry doesn't fix is usually taken from those bands, and is only rough.", "Real 4f levels can lie within the gap, and absorb light below it.", "Coordinates of k are in the reciprocal axes of the conventional cell.", "The remaining notes are on the crystal's structure and ground state.", "Tb and Dy are calculated as trivalent, with their 4f electrons held in the core, so those moments and levels are left out. Their PAW files are pslibrary's, regenerated with an added f projector that was set by agreement with VASP."], "caution": "The crystal's structure or ground state is in some doubt; see the notes after the results.", "values": {"band_gap_eV": 1.25, "gap_type": "indirect", "valence_top_at": "near k = (0.04, 0.31, −0.26)", "conduction_bottom_at": "near k = (1, 0.41, 0)", "least_direct_gap_eV": 1.36, "least_direct_gap_at": "zone-boundary point k = (1, 0, −0.5)"}, "structure": {"cell": {"a": 14.978, "b": 3.816, "c": 10.048, "beta": 117.7}, "sites": [["Tb", "4i", 0.1376, 0, 0.2929], ["Dy", "4i", 0.4108, 0, 0.0517], ["Cl", "4i", 0.0499, 0, 0.7331], ["Cl", "4i", 0.23, 0, 0.117], ["Cl", "4i", 0.3429, 0, 0.4884]], "relaxed_in": "r²SCAN+rVV10", "starting_structure": "a calculated one from the Alexandria database"}, "ground_state": {"method": "r²SCAN+rVV10", "program": "our DFT code", "energy_above_hull_meV_per_atom": 0, "band_gap_eV": 0.81, "magnetic_order_without_4f_moments": "none"}, "notes_on_the_results": {"notes": ["The remaining notes are on the crystal's structure and ground state.", "The crystal's strongest bonds, judged by their lengths, formed layers before its relaxation, and now form a three-dimensional network.", "Dy is really divalent in salts such as its diiodide, but is held trivalent here. This crystal's salt-forming anions can't take three electrons from each Dy, so it may really hold Dy²⁺, with another gap, volume and energy, or lie above a mixture that does."]}, "run_times": {"this_property": ["Our DFT code, HSE06 single point with band energies (10 atoms, 81 k-points, bands at 9 k-points): 7.2 min on 16 vCPUs (Intel Xeon)."]}}